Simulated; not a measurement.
{"material": "amorphous Hf₅₁Ti₄₉ oxide", "nominal_atomic_percent": {"Hf": 17.0, "O": 66.67, "Ti": 16.33}, "how_its_cells_were_made": "The learned potential PET-MAD-S 1.6 cooled 6 melts of about 100 atoms (starting temperature 3700 to 4200 K) at 81 to 280 K/ps, with its pressure corrected to DFT's, to 45% of their starting temperature, and then to 300 K in a few ps. VASP, in r²SCAN+rVV10 without spin, then relaxed each glass's atoms and volume at 0 K. Springs kept the hot anions from pairing. So fast a quench leaves more disorder than a real glass has, and the composition may really crystallise or unmix.", "cell": "Number 1 of 6. One cell's values scatter about the glass's.", "atoms_in_the_cell": {"Hf": 17, "O": 66, "Ti": 16}, "structure": {"method": "A learned potential's quench, last relaxed in r²SCAN+rVV10 by our DFT code.", "cubic_cell_side_angstrom": 10.442, "positions_angstrom": {"Hf": [[3.41, 2.83, 5.1], [2.77, 2.96, 8.27], [9.38, 2.47, 2.53], [1.45, 0.12, 3.6], [8.62, 5.03, 4.71], [4.75, 0.79, 10.11], [8.69, 8.99, 8.11], [1.34, 0.24, 10.09], [9.78, 2.99, 9.87], [4.47, 5.52, 0.17], [7.24, 2.84, 7.96], [1.65, 10.08, 6.78], [1.95, 5.34, 5.93], [10.06, 2.63, 6.06], [2.58, 2.6, 1.62], [2.35, 7.63, 9.13], [10.27, 5.62, 8.3]], "O": [[3.63, 4.32, 9.43], [9.06, 8.9, 10.32], [3.88, 6.61, 5.62], [2.62, 1.88, 3.53], [8.99, 7.03, 4.67], [9.24, 2.21, 7.91], [2.63, 9.36, 5.0], [10.05, 0.67, 3.06], [1.64, 6.44, 7.56], [6.59, 2.35, 9.91], [7.99, 3.56, 5.99], [0.75, 6.37, 2.05], [3.17, 4.58, 1.63], [0.57, 3.02, 1.32], [3.44, 1.11, 6.18], [9.24, 7.89, 2.28], [10.27, 4.9, 6.31], [3.02, 8.95, 7.76], [5.35, 10.0, 8.54], [5.92, 4.47, 1.42], [6.87, 8.03, 8.74], [1.42, 8.75, 2.68], [8.47, 3.65, 0.88], [0.08, 9.15, 4.71], [6.48, 1.51, 6.61], [8.55, 4.44, 8.7], [3.47, 7.24, 3.06], [5.74, 8.3, 3.86], [0.69, 0.97, 5.51], [0.86, 3.84, 8.94], [4.26, 6.96, 8.9], [4.07, 9.71, 2.63], [8.32, 9.56, 6.27], [6.68, 7.08, 1.76], [1.23, 8.73, 0.17], [6.65, 5.78, 4.67], [1.67, 3.22, 6.35], [8.87, 6.94, 7.75], [10.0, 3.55, 4.13], [7.83, 1.3, 1.68], [3.17, 7.08, 0.63], [6.22, 4.54, 7.53], [6.2, 10.08, 0.85], [5.06, 9.2, 6.19], [5.32, 3.47, 5.0], [2.79, 1.88, 10.18], [0.78, 6.49, 9.83], [6.4, 5.72, 9.91], [4.53, 1.86, 8.35], [1.31, 6.52, 4.47], [8.58, 1.46, 4.96], [8.36, 5.54, 2.77], [5.86, 0.93, 3.96], [9.93, 1.04, 10.39], [7.81, 0.21, 8.98], [1.84, 0.56, 1.59], [1.66, 1.09, 8.21], [2.67, 4.49, 4.13], [7.46, 3.16, 3.27], [6.09, 6.82, 6.91], [7.72, 9.41, 3.4], [3.69, 4.31, 6.69], [3.4, 9.72, 10.37], [8.88, 6.29, 0.02], [0.3, 9.25, 8.04], [4.79, 1.99, 1.42]], "Ti": [[7.41, 7.37, 3.37], [7.19, 6.13, 8.34], [6.81, 2.31, 4.74], [5.01, 0.49, 6.97], [10.15, 7.46, 0.69], [2.35, 5.83, 2.8], [7.59, 5.54, 1.11], [5.92, 9.97, 2.78], [2.91, 8.7, 1.57], [8.9, 10.11, 4.66], [6.52, 2.73, 1.31], [0.06, 7.6, 3.63], [4.05, 8.2, 4.68], [5.35, 5.32, 6.0], [8.09, 10.42, 0.25], [5.17, 8.22, 7.88]]}}, "density": {"method": "The volume that VASP's r²SCAN+rVV10 gave after the learned potential's quench.", "known_error": "It was 4% from the measured density (root mean square) in 45 oxide glasses and dense films.", "g_per_cm3": 7.08}, "thermal_conductivity": {"method": "Calculated by the harmonic theory of Allen and Feldman, in r²SCAN+rVV10 without spin, by our plane-wave PAW DFT code. That relaxed the cell's atoms again at its volume, to 0.003 eV/Å, and found its force constants by perturbation theory, at 500 eV and Γ. They were interpolated to 4×4×4 wavevectors, with the long-ranged forces of the Born charges. A mode's diffusivity sums its couplings to the others by the heat flux, and we gave that sum's delta function a Gaussian's standard deviation of 1.2 meV, which is four spacings of the lower half of the modes. The modes have Bose–Einstein statistics, and the structure is frozen at every temperature. Anharmonicity, the long free paths of sound waves, any electrons' heat and a film's interfaces are left out.", "known_error": "It usually reads low, and it failed its check on films. For about 55 bulk oxide glasses at room temperature, it gave a median 0.8 of the measured value, and 0.65 to 1.1 for eight in ten. About a quarter of those were measured as diffusivities, which we multiplied by our own heat capacities. For 19 oxide and nitride films the median was 0.8 too, but that range was 0.5 to 1.6, and it predicted the changes between one laboratory's films no better than assuming none. In–Zn and In–Ga–Zn oxides read 0.45 to 0.75, and no oxide of Hf or Zr could be checked. Other temperatures are nearly unchecked, and the cold values can be much lower still, as Si₃N₄'s was at 100 K.", "at_300_k_w_per_m_k": 0.968, "along_x_y_and_z_at_300_k_w_per_m_k": [0.955, 1.0, 0.946], "by_temperature_w_per_m_k": {"100 K": 0.421, "150 K": 0.622, "200 K": 0.775, "250 K": 0.887, "300 K": 0.968, "400 K": 1.07, "500 K": 1.13, "600 K": 1.16}}, "dielectric_response": {"method": "Perturbation theory in r²SCAN+rVV10 by our DFT code, on a shifted 2×2×2 mesh, with the ions' part from the harmonic modes at Γ. One soft mode can dominate that part in a cell.", "known_error": "These weren't themselves checked against measurements. In 356 oxide cells both constants were a median 2% above those of a method in VASP, whose static constant erred by about 25% against measured oxides. That one was 1.6 to 1.8 times too high for five of nine films with much La or Zr, and only 0.4 to 0.6 of the four highest measured constants, those of Nb₂O₅, SrTa₂O₆, LaLuO₃ and a bismuth borate.", "electronic_dielectric_constant": 5.11, "static_dielectric_constant": 25.9, "mean_born_charges_e": {"Hf": 5.26, "O": -2.6, "Ti": 5.13}}, "notes_on_the_results": {"remarks": ["1 of the 6 melts showed Bragg peaks at first, and ended amorphous only when cooled again, faster."]}, "run_times": ["r²SCAN+rVV10 relaxation, perturbation theory with a field and Allen–Feldman sums in our DFT code (99 atoms): 666 s on 16 vCPUs (AMD EPYC)."]}